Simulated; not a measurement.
{"formula": "Co2TiAl", "space_group": "Fm-3m", "property": "relaxed structure and ground state", "method": {"name": "vdW-DF3-opt2", "program": "VASP 6.6.1", "in_general": "The crystal is relaxed with density functional theory in VASP, a plane-wave PAW code, using vdW-DF3-opt2, a nonlocal van der Waals functional, with spin. DFT starts from a learned potential's guess (PET-MAD or PET-OMat) where that lies near the starting structure, and from the starting structure too where the guess goes far. A few collinear magnetic orders are tried wherever a moment survives, and the relaxation keeps the starting symmetry unless such an order lowers it. All this is at 0 K, for perfectly ordered crystals, without zero-point energy, spin–orbit coupling or a Hubbard U. VASP gives the energies, forces and stresses, and our own optimiser moves the atoms and the cell, with the stress corrected for the finite cutoff.", "caveats": ["This functional's exchange is a GGA's, which makes a magnetic insulator's gap far too narrow, or closes it. In our test rev-vdW-DF2 gave NiCl₂ 1.0 eV, where HSE06 gave 4.2."]}, "notes": ["This functional's exchange is a GGA's, which makes a magnetic insulator's gap far too narrow, or closes it. In our test rev-vdW-DF2 gave NiCl₂ 1.0 eV, where HSE06 gave 4.2."], "values": {"volume_Å3_per_atom": 12.12, "density_g_per_cm3": 6.6, "formation_energy_eV_per_atom": -0.639, "band_gap_eV": 0.0, "magnetic_order": "ferromagnetic", "net_spin_moment_μB_per_formula_unit": 0.99, "largest_atomic_spin_moment_μB": 0.59}, "structure": {"cell": {"a": 5.789}, "sites": [["Co", "8c", 0.25, 0.25, 0.25], ["Ti", "4a", 0, 0, 0], ["Al", "4b", 0.5, 0.5, 0.5]], "relaxed_in": "vdW-DF3-opt2", "starting_structure": "a calculated one from the Materials Project", "before_relaxation": {"space_group": "Fm-3m", "cell": {"a": 5.799}, "sites": [["Co", "8c", 0.25, 0.25, 0.25], ["Ti", "4a", 0, 0, 0], ["Al", "4b", 0.5, 0.5, 0.5]]}}, "notes_on_the_results": {"notes": ["Relaxed Co₂TiAl: space group Fm-3m, 4 atoms in the primitive cell, 12.12 Å³ per atom, 6.60 g/cm³", "Neighbours: Co has 4 Al at 2.51 Å, 4 Ti at 2.51 Å and 6 Co at 2.89 Å. Ti has 8 Co at 2.51 Å and 6 Al at 2.89 Å. Al has 8 Co at 2.51 Å and 6 Ti at 2.89 Å.", "Formation energy: −0.639 eV per atom, from ferromagnetic hcp Co (space group P6_3/mmc), ω-Ti (space group P6/mmm; vdW-DF3-opt2 puts this form 12 meV per atom lower than hcp Ti) and fcc Al (space group Fm-3m).", "Magnetism: ferromagnetic, with a net moment of 0.99 μB per formula unit (μ₀M = 0.237 T). The moments within atomic spheres, whose radii are about 0.4 of each atom's shortest bond and so grow with it, are Co 0.59, Ti −0.09 μB.", "This is the lowest state found from eight collinear starts. On the structure relaxed from parallel spins, rougher runs with fewer k-points give the states these energies in meV per Co, by the share of Co–Co pairs that are opposed: parallel, 0; 1/3 at 2.89 Å, +10.4; 1/6 at 2.89 Å, +12.8; 2/3 at 2.89 Å (0.2 μB on Co), +23. With each relaxed and with the full k-points, the best other state lies 10.1 meV per Co higher. The list leaves out the state without moments, which lies at +25.", "Band gap (vdW-DF3-opt2): none, so it is a metal. The density of states at the Fermi level, averaged over about 0.1 eV, is 0.40 per eV per atom. Its spin polarisation is 80%, in favour of the majority spin. It is on the verge of being a half-metal, and isn't counted as one: the minority spin has a gap of 0.34 eV, with the Fermi level within 0.05 eV of its upper edge."]}, "run_times": {"this_calculation": ["VASP, vdW-DF3-opt2 single point, 9 runs: from 29 s (4 atoms, 8×8×8 k-mesh, light settings) to 4.7 min (8 atoms, 1,372 k-points, spin-polarised) on 16 vCPUs, summing to 13 min.", "VASP, vdW-DF3-opt2 single point (16 atoms, 128 k-points, spin-polarised, light settings): 3.9 min on 32 vCPUs (Intel Xeon).", "The learned potential PET-OMat, finite-difference Hessian to precondition DFT's relaxation, 3 runs: from 7 s (4 atoms) to 11 s (8 atoms) on 4 vCPUs (Intel Xeon), summing to 27 s.", "VASP, vdW-DF3-opt2 relaxation, 4 runs (spin-polarised): from 1.7 min (4 atoms, 432 k-points, 3 steps) to 14 min (8 atoms, 1,372 k-points, 4 steps) on 16 vCPUs, summing to 22 min.", "VASP, vdW-DF3-opt2 single point with band energies (4 atoms, 14×14×14 k-mesh, bands at 109 k-points, spin-polarised): 2.0 min on 16 vCPUs (AMD EPYC).", "Together these used 12 vCPU-hours."]}}